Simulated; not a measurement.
{"formula": "ZrGeTeSe3", "space_group": "Cmc2_1", "property": "electric field gradients and quadrupole couplings", "method": {"name": "r²SCAN+rVV10", "program": "dft", "known_error": "In our tests on 74 crystals, 83 quadrupole couplings of various elements lay typically 10% from the measured ones, and within 25% four times in five, though small ones can be far off."}, "notes": ["The gradients are for atoms at rest. Vzz is the tensor's principal value of largest size. A coupling is the size of eQVzz/h, for the isotope's tabulated quadrupole moment Q (Stone, IAEA, INDC(NDS)-0833, 2021). A site's number counts its element's sites in the structure's order.", "Spin–orbit coupling is left out, which can move the gradients at and beside Te. In our tests it moved some heavy elements' by next to nothing, and Bi's in Bi₂Se₃ by over half.", "The remaining notes are on the crystal's structure and ground state.", "Without spin–orbit coupling, a narrow gap in r²SCAN+rVV10 of a compound of Sb, Te, Hg or Tl can be too wide as well as too narrow."], "structure": {"cell": {"a": 3.809, "b": 15.525, "c": 10.478}, "sites": [["Zr", "4a", 0, 0.1543, 0], ["Ge", "4a", 0, 0.2779, 0.2011], ["Te", "4a", 0, 0.4029, 0.6996], ["Se", "4a", 0, 0.1207, 0.7329], ["Se", "4a", 0, 0.2275, 0.4256], ["Se", "4a", 0, 0.4737, 0.4807]], "relaxed_in": "r²SCAN+rVV10", "starting_structure": "a calculated one from the Open Quantum Materials Database"}, "values": {"sites": {"Zr": {"Vzz_1e21_V_per_m2": -3.22, "asymmetry": 0.26, "isotope": "91Zr", "quadrupole_coupling_size_MHz": 13.7, "highest_NQR_line_MHz": 4.06}, "Ge": {"Vzz_1e21_V_per_m2": -12.7, "asymmetry": 0.19, "Vzz_axis": "at 56° to its shortest bond (to Se)", "isotope": "73Ge", "quadrupole_coupling_size_MHz": 60.2, "highest_NQR_line_MHz": 10.0}, "Te": {"Vzz_1e21_V_per_m2": 64.0, "asymmetry": 0.02}, "Se1": {"Vzz_1e21_V_per_m2": -19.5, "asymmetry": 0.78}, "Se2": {"Vzz_1e21_V_per_m2": 16.6, "asymmetry": 0.09}, "Se3": {"Vzz_1e21_V_per_m2": 44.2, "asymmetry": 0.01}}}, "ground_state": {"method": "r²SCAN+rVV10", "program": "dft", "energy_above_hull_meV_per_atom": 15, "magnetic_order": "none"}, "notes_on_the_results": {"notes": ["By Löwdin's projections, Ge's p orbital along the axis of Vzz holds 0.92 electrons, and the two across it 0.67 each on average. These counts move charge from anions to cations, so they compare only between sites with like neighbours, and to about 0.03 electron. In our tests such counts followed large changes of a gradient, but not always those of about 10%."]}, "run_times": {"this_property": ["r²SCAN+rVV10 single point with electric field gradients (12 atoms, 120 k-points): 41 s on 4 vCPUs (AMD EPYC).", "r²SCAN+rVV10 single point (12 atoms, 120 k-points): 59 s on 4 vCPUs (AMD EPYC).", "Together these used 6.7 vCPU-minutes."]}}